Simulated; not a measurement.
{"formula": "C12H19CuN5O2S", "space_group": "P-1", "property": "orbital make-up of the electronic states", "method": {"name": "r²SCAN+rVV10, with Löwdin's projections of the states", "program": "our DFT code", "known_error": "In our tests on 61 crystals, our DFT code and VASP agreed within 0.05 eV on a centre and 1 point on a share nine times in ten, but another choice of orbitals often changes a share by 10 to 60% of itself, and typically moves a centre by 0.1 eV, or by 0.3 for an early metal's d and 0.7 for a metal's p."}, "notes": ["Our DFT code projects the states on free atoms' orbitals, made orthogonal by Löwdin's method, and our own script averages over energy, so counts and shares are approximate.", "A shell's centre is the mean energy of the middle 80% of its filled states, over all its element's atoms, and its marks are the means around their 10% and 90% points. Its count includes its share of the bonds, so a formally empty shell has one too.", "What a shell has below the lowest energy that is counted, as in the 2s bands of N, O and F, is left out, so its count can be short.", "Energies are from the valence-band top, and states are counted down to −12 eV. A shell may have gaps between its marks, so its centre is a mean and needn't be a level. Weight in a distant band can pull a mark far out, and the centre too.", "The shares of the highest filled and the lowest empty state are means over any states that are degenerate with them. Those within 0.3 eV can differ, since a flatter band nearby can outweigh that state.", "The rest of the states lies in shells that aren't named, such as most elements' outer s, or in no orbital, as between the atoms. Most metals' empty p shells aren't projected on, so their neighbours' counts and shares take in part of that weight.", "The remaining notes are on the crystal's structure and ground state.", "Without a U, the gap in r²SCAN+rVV10 of a compound with moments on an open d shell can be several times too narrow.", "r²SCAN+rVV10 can choose the wrong magnetic order, or give one to a crystal that really has none."], "caution": "The crystal's structure or ground state is in some doubt; see the notes after the results.", "structure": {"cell": {"a": 6.876, "b": 7.671, "c": 13.962, "alpha": 88.83, "beta": 97.04, "gamma": 100.88}, "sites": [["Cu", "2i", 0.102, 0.3895, 0.3088], ["C", "2i", 0.0048, 0.6637, 0.1654], ["C", "2i", 0.1586, 0.6447, 0.8598], ["C", "2i", 0.1912, 0.8237, 0.8158], ["C", "2i", 0.2188, 0.7513, 0.2018], ["C", "2i", 0.2302, 0.4456, 0.5044], ["C", "2i", 0.2605, 0.7853, 0.3102], ["C", "2i", 0.2528, 0.2259, 0.1348], ["C", "2i", 0.2684, 0.6188, 0.458], ["C", "2i", 0.2743, 0.4156, 0.6096], ["C", "2i", 0.2717, 0.6208, 0.9556], ["C", "2i", 0.3161, 0.9813, 0.8667], ["C", "2i", 0.3587, 0.7818, 0.5153], ["O", "2i", 0.1049, 0.1533, 0.4709], ["O", "2i", 0.1157, 0.9796, 0.68], ["N", "2i", 0.0358, 0.5232, 0.8093], ["N", "2i", 0.0987, 0.8254, 0.7296], ["N", "2i", 0.1496, 0.3163, 0.4435], ["N", "2i", 0.165, 0.1867, 0.0584], ["N", "2i", 0.224, 0.6218, 0.365], ["H", "2i", 0.0318, 0.9418, 0.6145], ["H", "2i", 0.0253, 0.3156, 0.9122], ["H", "2i", 0.0982, 0.2711, 0.8004], ["H", "2i", 0.1665, 0.8757, 0.3307], ["H", "2i", 0.2043, 0.5003, 0.6514], ["H", "2i", 0.2496, 0.8798, 0.166], ["H", "2i", 0.2636, 0.7297, 1.0032], ["H", "2i", 0.2172, 0.4945, 0.9891], ["H", "2i", 0.2191, 0.2774, 0.6265], ["H", "2i", 0.2758, 0.8881, 0.4953], ["H", "2i", 0.2353, 0.0282, 0.9211], ["H", "2i", 0.3214, 0.6706, 0.1798], ["H", "2i", 0.3619, 0.7591, 0.5926], ["H", "2i", 0.3538, 0.0878, 0.8157], ["H", "2i", 0.4158, 0.8536, 0.3283], ["H", "2i", 0.4296, 0.6286, 0.9477], ["H", "2i", 0.4343, 0.4476, 0.6336], ["H", "2i", 0.4535, 0.9482, 0.9039], ["H", "2i", 0.5126, 0.8284, 0.4999], ["S", "2i", 0.374, 0.282, 0.2418]], "relaxed_in": "r²SCAN+rVV10", "starting_structure": "a measured one from the Crystallography Open Database"}, "values": {"filled_shells": {"Cu 3d": {"electrons_per_atom": 9.3, "centre_eV": -3.02, "lower_mark_eV": -5.2, "upper_mark_eV": -1.4}, "C 2p": {"electrons_per_atom": 2.7, "centre_eV": -5.84, "lower_mark_eV": -8.8, "upper_mark_eV": -3.2}, "O 2p": {"electrons_per_atom": 4.4, "centre_eV": -4.88, "lower_mark_eV": -9.3, "upper_mark_eV": -1.2}, "N 2p": {"electrons_per_atom": 3.3, "centre_eV": -5.16, "lower_mark_eV": -9.0, "upper_mark_eV": -1.3}, "H 1s": {"electrons_per_atom": 0.6, "centre_eV": -5.94, "lower_mark_eV": -9.3, "upper_mark_eV": -3.6}, "S 3p": {"electrons_per_atom": 4.4, "centre_eV": -2.84, "lower_mark_eV": -6.9, "upper_mark_eV": -0.9}}, "shares_within_0.3_eV_of_the_valence_band_top_percent": {"N 2p": 34, "Cu 3d": 24, "O 2p": 19, "C 2p": 7, "H 1s": 2, "the rest": 13}, "shares_within_0.3_eV_of_the_conduction_band_bottom_percent": {"Cu 3d": 36, "N 2p": 30, "C 2p": 11, "O 2p": 8, "H 1s": 3, "S 3p": 1, "the rest": 11}, "shares_of_the_highest_filled_state_percent": {"N 2p": 34, "Cu 3d": 24, "O 2p": 19, "C 2p": 7, "H 1s": 2, "S 3p": 1, "the rest": 13}, "shares_of_the_lowest_empty_state_percent": {"Cu 3d": 45, "N 2p": 26, "O 2p": 7, "C 2p": 6, "H 1s": 2, "the rest": 13}}, "ground_state": {"method": "r²SCAN+rVV10", "program": "our DFT code", "energy_above_hull_meV_per_atom": 261, "magnetic_order": "antiferromagnetic", "kind_of_order_is_decided_in_this_method": false}, "notes_on_the_results": {"notes": ["The remaining notes are on the crystal's structure and ground state.", "Its volume ends 8% smaller than in the measured structure from which it began. The calculation leaves out thermal and zero-point expansion.", "The magnetic order is undecided, since the lowest states are too close to rank with confidence.", "The gap depends on the order: in r²SCAN+rVV10 and on the same k-points, another state, with a net moment of 1.0 μB per formula unit, has a gap that is 0.06 eV narrower."]}, "run_times": {"this_property": ["Our DFT code, r²SCAN+rVV10 single point with density of states (80 atoms, 48 k-points, 288-point k-mesh for the density of states, spin-polarised): 31 min on 16 vCPUs (Intel Xeon)."]}}